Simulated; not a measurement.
{"material": "amorphous SiO₂/largely crystalline HfO₂ with an oxide layer of 75% Th and 25% Ge", "family": "dipole layers between amorphous silica and largely crystalline hafnia", "design": {"dopant": "Ge", "codopant": "Th", "share": 75}, "added_cations_1e14_per_cm2": {"Ge": 1.81, "Th": 5.44}, "method": "Learned potentials made this structure. NEP89 quenched the two films, and PET-MAD relaxed them, and then, with every mass set to 25 u, melted the middle of the stack at 5000 K, held it at 3200 K for 4.5 ps, cooled it to 1400 K in 9 ps and then to 100 K, and relaxed it. r²SCAN at 500 eV (PAW, Γ point, dipole correction) then relaxed it for up to 12 steps, towards 0.12 eV/Å. Atoms tagged 0 stayed where the potentials put them, and those tagged 2 moved as one body. The undoped stacks' and crystalline oxides' values were calculated beforehand in the DFT code, with the same PAW files. A threshold shift is the vacuum step of a blank, which is the same stack with a layer of HfO₂, less this stack's.", "check_against_measurements": "This method missed its check: for six elements, differences between mean shifts were 0.32 V off, where 0.25 was allowed and predicting no change gives 0.44. That supports a large change's direction, and not its size. The other quantities are unchecked. No measured shift was compared for Ge. No measured shift was compared for Th.", "limits": "There is no silicon channel, gate metal or fixed charge, and the layer was put at the interface by hand. The potentials have no explicit long-range electrostatics. PET-MAD's energies favour large dipoles more than r²SCAN's do, so it probably exaggerates differences between layers. The slab's free faces can set its gap. The melt's height is fixed by an assumed volume for each oxide, which the added thickness mostly repeats.", "note": "This is one small glass. Its step scatters from glass to glass by 0.6 to 1.2 V, depending on the layer, so only the mean of many is a prediction. A state's shares are as the DFT code divides it among the atoms, and another division would give other shares.", "zero_of_the_shifts": "The blank only adds HfO₂ to HfO₂, which should shift nothing, yet its vacuum step lies 0.26 ± 0.05 V from that of the stack with no layer, for an unknown cause. So the zero of these shifts is unsure by about that much, and those from the blank were mostly more negative than the measured ones.", "threshold_shift_of_all_cells_V": {"mean": -0.305, "standard_error": 0.062, "cells": 126, "mean_from_the_stack_with_no_layer": -0.036}, "r2SCAN": {"vacuum_step_hafnia_less_silica_eV": -1.21, "slab_gap_eV": 4.275, "highest_filled_state_shares": {"O": 0.92, "Si": 0.0, "Hf": 0.02, "Th": 0.06, "Ge": 0.0}, "lowest_empty_state_shares": {"O": 0.41, "Si": 0.0, "Hf": 0.58, "Th": 0.01, "Ge": 0.0}, "threshold_shift_V": -0.685, "largest_force_left_eV_per_angstrom": 0.04, "dopants": {"Ge": {"effective_coordination_number": 3.97, "oxygen_bond_angstrom": 1.762, "share_of_its_oxygens_on_Si": 0.88, "share_of_its_oxygens_on_Hf": 0.0}, "Th": {"effective_coordination_number": 5.39, "oxygen_bond_angstrom": 2.345, "share_of_its_oxygens_on_Si": 0.33, "share_of_its_oxygens_on_Hf": 0.59}}, "Si_O_Si_bridges": 42, "oxygens_on_one_Si": 13, "O_O_bonds": 0}, "structure_from_the_learned_potentials": {"cell_angstrom": [10.5, 10.5, 30.0], "elements": "O O O O Si Si O Si Si Si Si O O Si O O O O Si O O O Si O O O Si Si O Si Si Si Si O O O O Si O O O Si O Si O O O O Si O O O O O O Si Si O Si O O O O O Si O O O O Si O O Hf O O O O O O O O O O O O O O Hf O Hf O Hf O O Hf O O O O O Hf Hf O Hf O O O O O Hf O Hf Hf Hf O Hf O Hf O Hf O O O O O O Hf Hf Hf O Hf O O O Hf Hf Hf O O O O Hf Hf O Th O O Th O O O O O Ge O Ge O O Th O Th O O O Th Th O O", "tags": "111001101011111101001001001001000101011101111011100000110100111010100101112111121122211222112212121121212222222112221212121211122212112121121112111111111111111111111111", "positions_angstrom": [[1.942, 4.743, 11.252], [10.384, 8.656, 12.336], [3.434, 4.179, 13.455], [1.158, 9.436, 7.456], [10.282, 9.322, 8.262], [7.057, 5.535, 12.366], [6.493, 9.672, 13.081], [3.871, 9.848, 6.77], [2.033, 4.025, 12.669], [7.702, 5.45, 6.722], [3.864, 0.207, 9.656], [4.324, 6.901, 11.211], [0.486, 6.727, 10.322], [8.378, 6.848, 15.971], [4.178, 9.134, 12.736], [0.831, 4.791, 13.494], [6.388, 6.367, 6.523], [4.055, 1.028, 12.77], [8.786, 3.986, 9.115], [4.925, 8.612, 6.6], [10.249, 4.381, 9.652], [4.45, 1.598, 9.092], [5.206, 7.167, 7.283], [0.586, 9.18, 14.939], [5.641, 7.363, 8.848], [8.546, 9.056, 5.682], [3.401, 7.815, 12.194], [4.771, 2.083, 7.579], [7.656, 3.997, 5.988], [1.093, 5.247, 9.989], [1.164, 9.407, 5.844], [3.706, 4.853, 8.179], [9.131, 0.048, 6.085], [4.789, 4.975, 9.405], [3.899, 6.18, 7.243], [7.74, 3.37, 10.23], [9.299, 10.493, 7.715], [7.252, 2.684, 11.61], [9.527, 0.364, 13.697], [2.86, 7.182, 13.592], [9.624, 7.906, 7.802], [0.194, 9.768, 13.504], [2.222, 8.359, 11.208], [8.765, 1.783, 13.864], [5.016, 10.043, 10.581], [0.422, 7.996, 5.436], [2.598, 0.602, 10.626], [6.752, 6.048, 10.866], [5.36, 6.347, 10.092], [3.931, 3.467, 7.347], [6.352, 2.299, 7.446], [4.395, 0.877, 6.536], [0.125, 0.099, 5.379], [2.744, 9.601, 5.586], [8.686, 5.345, 12.504], [2.5, 1.012, 12.187], [9.46, 7.758, 6.166], [1.654, 10.472, 13.105], [7.792, 2.586, 6.793], [8.871, 6.288, 5.946], [6.316, 6.561, 13.378], [6.242, 1.436, 11.83], [6.503, 3.946, 12.494], [8.246, 1.367, 5.803], [5.288, 10.398, 12.164], [8.867, 2.793, 8.004], [1.785, 2.432, 12.43], [2.251, 5.004, 8.877], [7.91, 5.144, 8.327], [0.642, 8.228, 10.94], [3.472, 9.816, 8.358], [0.066, 9.288, 9.847], [7.124, 1.916, 19.186], [7.388, 6.311, 17.148], [1.571, 9.502, 24.618], [8.924, 1.108, 18.781], [1.702, 7.584, 19.39], [8.65, 2.327, 12.329], [5.707, 6.074, 19.64], [6.813, 6.004, 24.621], [0.57, 10.077, 19.578], [0.552, 5.461, 20.583], [1.885, 7.752, 22.802], [9.628, 9.507, 24.569], [9.625, 6.011, 24.576], [9.594, 7.559, 18.974], [0.328, 2.762, 20.442], [5.666, 0.754, 24.19], [4.416, 4.262, 22.608], [8.258, 6.008, 23.099], [5.794, 2.464, 20.681], [3.706, 6.546, 18.947], [4.415, 0.754, 22.603], [7.141, 4.256, 22.805], [6.114, 4.771, 17.577], [7.14, 0.756, 22.805], [6.245, 0.084, 19.817], [4.371, 6.014, 24.566], [3.332, 5.488, 20.772], [4.401, 3.935, 18.803], [5.67, 4.256, 24.193], [4.527, 0.834, 20.581], [7.14, 7.756, 22.808], [5.132, 4.359, 20.632], [1.889, 0.754, 22.801], [9.668, 0.756, 22.615], [9.627, 2.506, 24.57], [6.814, 9.506, 24.621], [1.886, 4.258, 22.796], [3.003, 9.504, 23.085], [4.372, 9.507, 24.558], [2.525, 9.489, 19.056], [0.625, 6.433, 17.715], [0.423, 0.754, 24.196], [9.667, 4.258, 22.616], [5.665, 7.755, 24.194], [7.793, 9.284, 17.753], [0.424, 4.255, 24.197], [3.146, 9.832, 20.977], [0.421, 7.753, 24.2], [10.069, 4.594, 18.33], [1.57, 6.001, 24.619], [8.599, 9.481, 20.922], [1.57, 2.508, 24.612], [8.575, 6.106, 20.966], [3.231, 2.61, 20.963], [9.265, 4.284, 20.249], [3.006, 6.006, 23.088], [8.256, 9.506, 23.097], [4.373, 2.507, 24.557], [1.962, 3.911, 19.95], [6.814, 2.506, 24.617], [1.892, 9.994, 17.19], [4.145, 1.04, 15.775], [8.258, 2.506, 23.096], [10.426, 7.334, 20.685], [3.005, 2.507, 23.083], [7.412, 4.025, 19.15], [2.182, 5.24, 18.357], [9.668, 7.753, 22.615], [1.984, 2.588, 18.365], [3.864, 2.233, 17.463], [9.9, 0.883, 20.515], [4.415, 7.754, 22.605], [0.556, 3.156, 16.728], [2.289, 7.408, 16.663], [9.78, 7.453, 16.497], [2.936, 9.279, 15.325], [9.655, 3.05, 14.504], [5.529, 4.285, 15.657], [4.949, 8.27, 15.219], [2.884, 3.362, 16.051], [8.759, 5.476, 15.153], [9.625, 4.722, 13.857], [3.723, 0.706, 18.759], [6.299, 8.213, 14.13], [0.916, 5.268, 16.047], [4.285, 8.43, 18.863], [3.173, 5.608, 15.435], [7.317, 1.788, 14.557], [7.133, 8.363, 19.447], [8.398, 2.439, 20.949], [4.578, 6.043, 17.21], [10.145, 1.222, 16.314], [9.944, 9.82, 17.218], [5.228, 2.552, 14.392], [7.798, 8.056, 15.027], [5.991, 2.438, 17.571]]}, "structure_after_r2SCAN": {"cell_angstrom": [10.5, 10.5, 30.0], "elements": "O O O O Si Si O Si Si Si Si O O Si O O O O Si O O O Si O O O Si Si O Si Si Si Si O O O O Si O O O Si O Si O O O O Si O O O O O O Si Si O Si O O O O O Si O O O O Si O O Hf O O O O O O O O O O O O O O Hf O Hf O Hf O O Hf O O O O O Hf Hf O Hf O O O O O Hf O Hf Hf Hf O Hf O Hf O Hf O O O O O O Hf Hf Hf O Hf O O O Hf Hf Hf O O O O Hf Hf O Th O O Th O O O O O Ge O Ge O O Th O Th O O O Th Th O O", "tags": "111001101011111101001001001001000101011101111011100000110100111010100101112111121122211222112212121121212222222112221212121211122212112121121112111111111111111111111111", "positions_angstrom": [[1.973, 4.593, 11.211], [10.536, 8.6, 12.364], [3.605, 4.155, 13.372], [1.158, 9.436, 7.456], [10.282, 9.322, 8.262], [7.202, 5.46, 12.314], [6.646, 9.577, 12.982], [3.871, 9.848, 6.77], [2.173, 3.967, 12.66], [7.702, 5.45, 6.722], [3.917, 0.186, 9.65], [4.422, 6.826, 11.21], [0.538, 6.674, 10.38], [8.664, 6.834, 15.912], [4.308, 9.088, 12.678], [0.991, 4.733, 13.497], [6.388, 6.367, 6.523], [4.195, 0.959, 12.755], [8.786, 3.986, 9.115], [4.925, 8.612, 6.6], [10.255, 4.37, 9.631], [4.45, 1.598, 9.092], [5.206, 7.167, 7.283], [0.806, 9.164, 14.963], [5.641, 7.363, 8.848], [8.546, 9.056, 5.682], [3.509, 7.773, 12.16], [4.771, 2.083, 7.579], [7.656, 3.997, 5.988], [1.111, 5.197, 10.005], [1.164, 9.407, 5.844], [3.706, 4.853, 8.179], [9.131, 0.048, 6.085], [4.828, 4.949, 9.369], [3.899, 6.18, 7.243], [7.777, 3.332, 10.22], [9.299, 10.493, 7.715], [7.372, 2.61, 11.599], [9.707, 0.307, 13.671], [3.005, 7.145, 13.563], [9.624, 7.906, 7.802], [0.371, 9.707, 13.525], [2.332, 8.306, 11.16], [8.932, 1.719, 13.81], [5.112, 10.026, 10.521], [0.422, 7.996, 5.436], [2.67, 0.562, 10.641], [6.839, 5.965, 10.82], [5.436, 6.297, 10.069], [3.931, 3.467, 7.347], [6.352, 2.299, 7.446], [4.395, 0.877, 6.536], [0.125, 0.099, 5.379], [2.744, 9.601, 5.586], [8.831, 5.276, 12.453], [2.634, 0.96, 12.201], [9.46, 7.758, 6.166], [1.826, 10.394, 13.107], [7.792, 2.586, 6.793], [8.871, 6.288, 5.946], [6.49, 6.486, 13.343], [6.355, 1.372, 11.815], [6.658, 3.878, 12.493], [8.246, 1.367, 5.803], [5.418, 10.325, 12.111], [8.867, 2.793, 8.004], [1.921, 2.362, 12.512], [2.251, 5.004, 8.877], [7.91, 5.144, 8.327], [0.738, 8.191, 10.937], [3.472, 9.816, 8.358], [0.117, 9.235, 9.843], [7.55, 1.914, 19.139], [7.694, 6.35, 17.125], [2.076, 9.536, 24.562], [9.378, 1.123, 18.719], [2.121, 7.603, 19.333], [8.792, 2.238, 12.262], [6.084, 6.082, 19.543], [7.318, 6.038, 24.564], [1.016, 10.058, 19.635], [0.953, 5.521, 20.476], [2.39, 7.786, 22.745], [10.134, 9.541, 24.512], [10.13, 6.046, 24.519], [10.007, 7.62, 18.874], [0.754, 2.804, 20.4], [6.171, 0.789, 24.133], [4.921, 4.296, 22.552], [8.763, 6.042, 23.043], [6.243, 2.47, 20.633], [4.081, 6.555, 18.883], [4.92, 0.789, 22.547], [7.646, 4.291, 22.749], [6.457, 4.76, 17.503], [7.645, 0.79, 22.748], [6.666, 0.086, 19.767], [4.876, 6.048, 24.51], [3.755, 5.504, 20.717], [4.777, 3.931, 18.74], [6.175, 4.29, 24.136], [4.965, 0.863, 20.521], [7.645, 7.79, 22.751], [5.557, 4.353, 20.551], [2.394, 0.789, 22.745], [10.173, 0.79, 22.558], [10.132, 2.54, 24.514], [7.319, 9.54, 24.565], [2.391, 4.292, 22.739], [3.508, 9.538, 23.029], [4.878, 9.541, 24.502], [2.945, 9.506, 19.036], [0.969, 6.41, 17.643], [0.928, 0.788, 24.14], [10.172, 4.292, 22.56], [6.17, 7.789, 24.137], [8.157, 9.279, 17.681], [0.929, 4.289, 24.14], [3.632, 9.833, 20.933], [0.926, 7.787, 24.143], [10.412, 4.582, 18.272], [2.075, 6.035, 24.563], [9.067, 9.482, 20.87], [2.075, 2.542, 24.556], [9.003, 6.163, 20.897], [3.698, 2.659, 20.905], [9.676, 4.325, 20.191], [3.511, 6.04, 23.031], [8.761, 9.54, 23.041], [4.878, 2.541, 24.501], [2.378, 3.941, 19.902], [7.319, 2.54, 24.56], [2.226, 9.961, 17.18], [4.432, 0.967, 15.743], [8.763, 2.54, 23.039], [10.852, 7.426, 20.593], [3.51, 2.541, 23.027], [7.774, 4.035, 19.114], [2.557, 5.25, 18.293], [10.173, 7.787, 22.559], [2.373, 2.593, 18.33], [4.228, 2.239, 17.429], [10.343, 0.912, 20.465], [4.92, 7.788, 22.549], [0.899, 3.114, 16.682], [2.595, 7.39, 16.573], [10.081, 7.397, 16.416], [3.206, 9.297, 15.287], [9.799, 2.992, 14.446], [5.808, 4.181, 15.637], [5.177, 8.183, 15.148], [3.199, 3.296, 15.964], [8.978, 5.426, 15.127], [9.78, 4.657, 13.807], [4.124, 0.716, 18.715], [6.528, 8.141, 14.067], [1.255, 5.222, 16.01], [4.672, 8.435, 18.764], [3.478, 5.602, 15.381], [7.487, 1.689, 14.495], [7.519, 8.335, 19.378], [8.839, 2.461, 20.896], [4.919, 6.018, 17.139], [10.544, 1.19, 16.227], [10.298, 9.795, 17.189], [5.393, 2.487, 14.322], [8.052, 7.999, 14.93], [6.362, 2.394, 17.576]]}, "run_times": ["melt and quench of 2 cells with the learned potential PET-MAD, 64 runs (168 atoms): 3,576 to 6,918 s each on 4 vCPUs (AMD EPYC, Intel Xeon).", "r²SCAN relaxation, 127 runs (168 atoms): 183 to 1,219 s each on 16 vCPUs (AMD EPYC, Intel Xeon).", "HSE06 single point, 4 runs (168 atoms): 518 to 1,259 s each on 16 vCPUs (AMD EPYC, Intel Xeon)."]}